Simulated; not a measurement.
{"formula": "VMo2", "space_group": "Cmcm", "property": "orbital make-up of the electronic states", "method": {"name": "r²SCAN, with Löwdin's projections of the states", "program": "our DFT code", "known_error": "In our tests on 61 crystals, our DFT code and VASP agreed within 0.05 eV on a centre and 1 point on a share nine times in ten, but another choice of orbitals often changes a share by 10 to 60% of itself, and typically moves a centre by 0.1 eV, or by 0.3 for an early metal's d and 0.7 for a metal's p."}, "notes": ["Our DFT code projects the states on free atoms' orbitals, made orthogonal by Löwdin's method, and our own script averages over energy, so counts and shares are approximate.", "A shell's centre is the mean energy of the middle 80% of its filled states, over all its element's atoms, and its marks are the means around their 10% and 90% points. Its count includes its share of the bonds, so a formally empty shell has one too.", "Energies are from the Fermi level, and states are counted down to −17 eV. A shell may have gaps between its marks, so its centre is a mean and needn't be a level. Weight in a distant band can pull a mark far out, and the centre too.", "Densities of states are of both spins, and are converged to about 5%, except beside narrow peaks and in dips. Those at the Fermi level are averaged over about 0.1 eV, so beside a steep edge they take in its tail.", "The rest of the states lies in shells that aren't named, such as most elements' outer s, or in no orbital, as between the atoms. Most metals' empty p shells aren't projected on, so their neighbours' counts and shares take in part of that weight."], "caution": "The crystal's structure or ground state is in some doubt; see the notes after the results.", "values": {"filled_shells": {"V 3d": {"electrons_per_atom": 3.8, "centre_eV": -1.68, "lower_mark_eV": -3.7, "upper_mark_eV": -0.5}, "Mo 4d": {"electrons_per_atom": 5.3, "centre_eV": -2.56, "lower_mark_eV": -4.3, "upper_mark_eV": -0.8}}, "states_at_the_fermi_level_per_eV_per_atom": 0.47, "mean_states_per_eV_per_atom_in_ranges_from_the_fermi_level": {"−1.5 to 0 eV": 1.17, "−0.3 to 0 eV": 0.5, "0 to 0.3 eV": 0.49, "0 to 1.5 eV": 0.73}, "shares_at_the_fermi_level_percent": {"Mo 4d": 41, "V 3d": 39, "the rest": 20}, "states_at_the_fermi_level_per_eV_per_atom_of_its_element": {"V 3d": 0.54, "Mo 4d": 0.29}}, "structure": {"cell": {"a": 4.358, "b": 9.273, "c": 4.392}, "sites": [["V", "4c", 0, 0.0826, 0.25], ["Mo", "4c", 0, 0.4168, 0.25], ["Mo", "4c", 0, 0.7515, 0.25]], "relaxed_in": "r²SCAN", "starting_structure": "a calculated one from the Alexandria database"}, "ground_state": {"method": "r²SCAN", "program": "our DFT code", "energy_above_hull_meV_per_atom": 13, "magnetic_order": "none"}, "notes_on_the_results": {"notes": ["Within 1.5 eV of the Fermi level the density of states, per eV and atom and averaged over about 0.1 eV, is highest (1.67) at −1.10 eV. It stays above half of that from −2.88 to −0.43 eV, which reaches beyond those 1.5 eV. Within 1.5 eV of the Fermi level it is lowest (0.46) at −0.05 eV.", "The remaining notes are on the crystal's structure and ground state.", "The crystal lies 13 meV per atom above another structure of this formula, one from Alexandria in space group I4/mmm."]}, "run_times": {"this_property": ["Our DFT code, r²SCAN single point with density of states (6 atoms, 648 k-points, 4,335-point k-mesh for the density of states): 18 s on 16 vCPUs (AMD EPYC)."]}}